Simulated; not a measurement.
{"formula": "Sr4PdO6", "space_group": "R-3c", "property": "spin–orbit splittings at the band edges", "method": {"name": "r²SCAN with spin–orbit coupling", "program": "dft", "known_error": "In our tests on 11 semiconductors with no atom heavier than tellurium, r²SCAN's split-off energies were typically 5% under the measured ones (in Carrier and Wei, arXiv:cond-mat/0403409), while its gaps are usually too narrow, and its spin splittings have had only one test against measurement (Sakano et al., arXiv:1205.3005)."}, "notes": ["The bands, and so the gap, were made self-consistent with spin–orbit coupling, with no atom moved.", "The crystal has an inversion, which with time reversal keeps every level twofold, so no band's spins are split.", "The remaining notes are on the crystal's structure and ground state.", "In our tests on compounds of Rh, Ir, Pd, Pt or Au with oxygen or a halogen, the gap in r²SCAN was typically 30 to 50% narrower than HSE06's, which may itself be too wide."], "structure": {"cell": {"a": 9.725, "c": 11.901}, "sites": [["Sr", "6a", 0, 0, 0.25], ["Sr", "18e", 0.3696, 0, 0.25], ["Pd", "6b", 0, 0, 0], ["O", "36f", 0.0271, 0.1848, 0.4004]], "relaxed_in": "r²SCAN", "starting_structure": "a calculated one from the Materials Project"}, "values": {"r²SCAN_gap_without_the_coupling_eV": 2.01, "r²SCAN_gap_with_the_coupling_eV": 2.01, "valence_top_at": "Γ", "conduction_bottom_at": "Γ", "valence_spin_splitting_meV": 0, "valence_spin_splitting_coefficient_α_eV_Å": 0, "conduction_spin_splitting_meV": 0, "conduction_spin_splitting_coefficient_α_eV_Å": 0}, "ground_state": {"method": "r²SCAN", "program": "dft", "energy_above_hull_meV_per_atom": 0, "magnetic_order": "none"}, "notes_on_the_results": {"notes": ["Without the coupling, neither edge is a threefold level that lies clear of the other bands, so no split-off energy is given."]}, "run_times": {"this_property": ["r²SCAN+SOC single point with band energies (22 atoms, 32 k-points, with a search for the band edges): 2.9 min on 16 vCPUs (AMD EPYC)."]}}